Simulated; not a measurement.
{"material": "amorphous La₆₄Sr₃₆ oxide", "nominal_atomic_percent": {"La": 27.59, "O": 56.9, "Sr": 15.52}, "how_its_cells_were_made": "The learned potential PET-MAD-S 1.6 cooled 6 melts of about 101 atoms (starting temperature 3500 to 4100 K) at 77 to 800 K/ps, with its pressure corrected to DFT's, to 45% of their starting temperature, and then to 300 K in a few ps. VASP, in r²SCAN+rVV10 without spin, then relaxed each glass's atoms and volume at 0 K. Springs kept the hot anions from pairing. So fast a quench leaves more disorder than a real glass has, and the composition may really crystallise or unmix.", "cell": "Number 6 of 6. One cell's values scatter about the glass's.", "atoms_in_the_cell": {"La": 28, "O": 57, "Sr": 15}, "structure": {"method": "A learned potential's quench, last relaxed in r²SCAN+rVV10 by our DFT code.", "cubic_cell_side_angstrom": 12.255, "positions_angstrom": {"La": [[11.0, 11.17, 11.8], [1.82, 6.88, 11.87], [11.37, 7.07, 8.85], [5.25, 7.59, 6.97], [11.36, 2.4, 4.47], [9.5, 8.31, 5.8], [8.56, 9.41, 9.22], [2.43, 1.47, 9.14], [0.18, 2.93, 11.5], [2.85, 5.18, 8.42], [3.53, 6.8, 2.82], [5.76, 4.79, 4.98], [0.39, 8.88, 2.39], [9.19, 4.94, 4.07], [6.77, 10.79, 5.86], [11.63, 11.48, 8.47], [7.14, 7.62, 3.1], [6.92, 10.77, 0.36], [0.98, 0.48, 2.0], [4.12, 10.15, 2.68], [0.01, 11.13, 5.22], [5.41, 7.52, 11.41], [9.32, 11.14, 3.11], [2.76, 3.0, 5.35], [11.77, 3.1, 7.93], [2.9, 3.56, 1.68], [2.29, 8.91, 8.5], [2.45, 10.5, 11.71]], "O": [[2.6, 8.66, 1.37], [8.01, 9.44, 4.24], [12.14, 1.28, 9.53], [1.27, 10.59, 7.17], [6.7, 9.31, 10.69], [7.17, 6.12, 11.73], [3.36, 8.7, 10.64], [7.43, 8.88, 7.24], [11.36, 0.98, 0.47], [7.71, 6.22, 5.64], [1.29, 6.93, 3.24], [4.33, 2.7, 9.68], [4.27, 4.26, 6.77], [1.5, 2.32, 3.43], [1.87, 10.85, 3.76], [10.79, 6.6, 6.63], [5.08, 11.48, 4.33], [5.85, 8.75, 1.5], [1.21, 4.05, 6.58], [0.49, 10.28, 10.18], [8.18, 12.18, 4.78], [2.06, 1.79, 0.28], [7.63, 3.03, 11.57], [4.08, 5.84, 0.7], [4.42, 9.69, 7.35], [4.93, 2.54, 1.64], [3.18, 1.27, 6.9], [11.04, 9.47, 4.3], [6.92, 5.25, 3.03], [11.51, 4.65, 4.0], [10.69, 4.78, 9.11], [5.0, 6.4, 9.1], [3.62, 4.64, 3.78], [10.45, 9.34, 7.72], [6.36, 2.64, 5.25], [1.39, 3.62, 9.47], [6.48, 12.23, 10.99], [7.86, 0.12, 1.76], [9.63, 11.45, 9.86], [1.29, 4.76, 0.41], [12.01, 7.59, 0.51], [9.33, 10.01, 0.79], [11.52, 0.84, 6.51], [10.03, 3.51, 6.24], [5.1, 7.53, 4.46], [10.62, 4.0, 0.26], [11.39, 0.17, 3.46], [6.86, 0.04, 7.7], [7.54, 3.23, 8.37], [9.56, 7.49, 10.12], [3.4, 11.93, 10.15], [4.32, 11.4, 0.91], [9.45, 6.81, 2.64], [9.32, 2.74, 3.42], [0.57, 10.72, 0.92], [2.77, 7.14, 7.05], [1.33, 6.89, 9.58]], "Sr": [[11.71, 5.5, 1.83], [6.32, 4.4, 0.98], [3.26, 11.34, 5.95], [9.49, 7.7, 0.33], [9.13, 4.83, 10.95], [5.46, 2.13, 7.48], [8.42, 1.73, 6.25], [5.4, 10.93, 9.3], [6.07, 4.29, 9.93], [4.64, 1.25, 11.84], [8.04, 1.22, 9.83], [9.24, 2.11, 1.09], [0.59, 6.1, 5.39], [6.3, 1.19, 3.3], [8.83, 5.09, 7.51]]}}, "density": {"method": "The volume that VASP's r²SCAN+rVV10 gave after the learned potential's quench.", "known_error": "It was 4% from the measured density (root mean square) in 45 oxide glasses and dense films.", "g_per_cm3": 5.52}, "thermal_conductivity": {"method": "Calculated by the harmonic theory of Allen and Feldman, in r²SCAN+rVV10 without spin, by our plane-wave PAW DFT code. That relaxed the cell's atoms again at its volume, to 0.003 eV/Å, and found its force constants by perturbation theory, at 500 eV and Γ. They were interpolated to 4×4×4 wavevectors, with the long-ranged forces of the Born charges. A mode's diffusivity sums its couplings to the others by the heat flux, and we gave that sum's delta function a Gaussian's standard deviation of 0.74 meV, which is four spacings of the lower half of the modes. The modes have Bose–Einstein statistics, and the structure is frozen at every temperature. Anharmonicity, the long free paths of sound waves, any electrons' heat and a film's interfaces are left out.", "known_error": "It usually reads low, and it failed its check on films. For about 55 bulk oxide glasses at room temperature, it gave a median 0.8 of the measured value, and 0.65 to 1.1 for eight in ten. About a quarter of those were measured as diffusivities, which we multiplied by our own heat capacities. For 19 oxide and nitride films the median was 0.8 too, but that range was 0.5 to 1.6, and it predicted the changes between one laboratory's films no better than assuming none. In–Zn and In–Ga–Zn oxides read 0.45 to 0.75, and no oxide of Hf or Zr could be checked. Other temperatures are nearly unchecked, and the cold values can be much lower still, as Si₃N₄'s was at 100 K.", "at_300_k_w_per_m_k": 0.683, "along_x_y_and_z_at_300_k_w_per_m_k": [0.643, 0.686, 0.719], "by_temperature_w_per_m_k": {"100 K": 0.441, "150 K": 0.552, "200 K": 0.618, "250 K": 0.657, "300 K": 0.683, "400 K": 0.711, "500 K": 0.726, "600 K": 0.734}}, "dielectric_response": {"method": "Perturbation theory in r²SCAN+rVV10 by our DFT code, on a shifted 2×2×2 mesh, with the ions' part from the harmonic modes at Γ. One soft mode can dominate that part in a cell.", "known_error": "These weren't themselves checked against measurements. In 356 oxide cells both constants were a median 2% above those of a method in VASP, whose static constant erred by about 25% against measured oxides. That one was 1.6 to 1.8 times too high for five of nine films with much La or Zr, and only 0.4 to 0.6 of the four highest measured constants, those of Nb₂O₅, SrTa₂O₆, LaLuO₃ and a bismuth borate.", "electronic_dielectric_constant": 3.92, "static_dielectric_constant": 20.5, "mean_born_charges_e": {"La": 3.89, "O": -2.55, "Sr": 2.43}}, "notes_on_the_results": {"remarks": ["2 of the 6 melts showed Bragg peaks at first, and ended amorphous only when cooled again, faster."]}, "run_times": ["r²SCAN+rVV10 relaxation, perturbation theory with a field and Allen–Feldman sums in our DFT code (100 atoms): 967 s on 16 vCPUs (AMD EPYC)."]}